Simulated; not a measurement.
{"formula": "Cu2SiTe4", "space_group": "I-42m", "property": "Bader charges", "method": {"name": "r²SCAN+rVV10, with Bader's analysis of the density", "program": "our DFT code", "known_error": "In our tests on over 100 crystals, our DFT code's and VASP's mean charges of an element differed by 0.01 e in the median, and by about 0.3 e at most, in perchlorates, where our DFT code's match a calculation with all the electrons."}, "notes": ["A Bader charge is not an oxidation state: in a salt it's usually smaller, and in an alloy it also counts how the atoms share the space.", "Our own script averages the atoms' charges, and gives any maximum of the density on a bond between two like atoms of a non-metal or metalloid to those atoms.", "Electrons between the atoms, as in an electride, count as an atom's unless the density has a maximum there.", "The values leave out spin–orbit coupling."], "values": {"mean_charges_e": {"Cu": 0.19, "Si": 0.75, "Te": -0.28}, "mean_basin_volumes_Å3": {"Cu": 16.1, "Si": 17.0, "Te": 34.9}}, "structure": {"cell": {"a": 5.863, "c": 10.984}, "sites": [["Cu", "4d", 0, 0.5, 0.25], ["Si", "2a", 0, 0, 0], ["Te", "8i", 0.2381, 0.2381, 0.3803]], "relaxed_in": "r²SCAN+rVV10", "starting_structure": "a calculated one from the Alexandria database"}, "ground_state": {"method": "r²SCAN+rVV10", "program": "our DFT code", "energy_above_hull_meV_per_atom": 48, "magnetic_order": "none"}, "notes_on_the_results": {"notes": ["The remaining notes are on the crystal's structure and ground state.", "Spin–orbit coupling takes the ground state's density of states at the Fermi level from 0.59 to 0.46 per eV per atom."]}, "run_times": {"this_property": ["Our DFT code, r²SCAN+rVV10 single point with Bader charges (7 atoms, 432 k-points): 34 s on 4 vCPUs (AMD EPYC)."]}}